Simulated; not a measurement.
{"formula": "Mg4Sc3S8", "space_group": "C2/m", "property": "orbital make-up of the electronic states", "method": {"name": "r²SCAN, with Löwdin's projections of the states", "program": "our DFT code", "known_error": "In our tests on 61 crystals, our DFT code and VASP agreed within 0.05 eV on a centre and 1 point on a share nine times in ten, but another choice of orbitals often changes a share by 10 to 60% of itself, and typically moves a centre by 0.1 eV, or by 0.3 for an early metal's d and 0.7 for a metal's p."}, "notes": ["Our DFT code projects the states on free atoms' orbitals, made orthogonal by Löwdin's method, and our own script averages over energy, so counts and shares are approximate.", "A shell's centre is the mean energy of the middle 80% of its filled states, over all its element's atoms, and its marks are the means around their 10% and 90% points. Its count includes its share of the bonds, so a formally empty shell has one too.", "Energies are from the Fermi level, and states are counted down to −17 eV. A shell may have gaps between its marks, so its centre is a mean and needn't be a level. Weight in a distant band can pull a mark far out, and the centre too.", "Densities of states are of both spins, and are converged to about 5%, except beside narrow peaks and in dips. Those at the Fermi level are averaged over about 0.1 eV, so beside a steep edge they take in its tail.", "The rest of the states lies in shells that aren't named, such as most elements' outer s, or in no orbital, as between the atoms. Most metals' empty p shells aren't projected on, so their neighbours' counts and shares take in part of that weight.", "The d shell of Sc is wide enough to take in part of the neighbours' states, so its weight in the filled states and at the Fermi level can be too high."], "values": {"filled_shells": {"Sc 3d": {"electrons_per_atom": 1.7, "centre_eV": null, "lower_mark_eV": null, "upper_mark_eV": -0.4}, "S 3p": {"electrons_per_atom": 5.1, "centre_eV": -4.42, "lower_mark_eV": -6.3, "upper_mark_eV": -2.7}}, "states_at_the_fermi_level_per_eV_per_atom": 0.19, "mean_states_per_eV_per_atom_in_ranges_from_the_fermi_level": {"−1.5 to 0 eV": 0.044, "−0.3 to 0 eV": 0.14, "0 to 0.3 eV": 0.26, "0 to 1.5 eV": 0.59}, "shares_at_the_fermi_level_percent": {"Sc 3d": 86, "S 3p": 6, "the rest": 9}, "states_at_the_fermi_level_per_eV_per_atom_of_its_element": {"Sc 3d": 0.81, "S 3p": 0.02}}, "structure": {"cell": {"a": 10.362, "b": 10.382, "c": 7.351, "beta": 134.73}, "sites": [["Mg", "2a", 0, 0, 0], ["Mg", "2d", 0, 0.5, 0.5], ["Mg", "4e", 0.25, 0.25, 0], ["Sc", "2b", 0, 0.5, 0], ["Sc", "4f", 0.25, 0.25, 0.5], ["S", "4g", 0, 0.249, 0], ["S", "4h", 0, 0.2528, 0.5], ["S", "4i", 0.2499, 0, 0.5], ["S", "4i", 0.2569, 0, 0.0128]], "relaxed_in": "r²SCAN", "starting_structure": "a calculated one from the Alexandria database"}, "ground_state": {"method": "r²SCAN", "program": "our DFT code", "energy_above_hull_meV_per_atom": 61, "magnetic_order": "none"}, "notes_on_the_results": {"notes": ["Part of Sc 3d lies far down, among the s bands, which pull its lower mark down to −10.8 eV, and can pull its centre too, which comes out at −4.44 eV, so neither is given as a value.", "Within 1.5 eV of the Fermi level the density of states, per eV and atom and averaged over about 0.1 eV, is highest (1.27) at the upper end of that range. Unaveraged, it is under 0.002, as in a gap or a very light band, from about −2.13 to −0.78 eV."]}, "run_times": {"this_property": ["Our DFT code, r²SCAN single point with density of states (15 atoms, 252 k-points, 1,573-point k-mesh for the density of states): 47 s on 16 vCPUs (AMD EPYC)."]}}